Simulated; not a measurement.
{"series": "Splitting the dimer of MCl2(NH2), in the gas", "what_changes": "the central atom, M", "about": "These values are gathered from the members' own records, and the series may have further members that aren't given here. A pair of members is compared in the methods that have both. The methods disagree on it if two put it in opposite orders, each by more than any stated margin, and it's otherwise too close to tell if one is within that margin. Signs are counted likewise. A percentage is null where the mean size is within the margin. Agreement between methods doesn't show that they're right.", "quantities": [{"quantity": "the reaction's enthalpy at 298 K, in kJ/mol", "methods_and_checks": ["Single points, in Gaussian bases, on PBE0-D3(BJ) structures, with shared vibrational and spin–orbit terms. CCSD(T) is in a triple-zeta basis, with MP2's correction to quadruple zeta. A member may never have been made. The check that follows covers only the members that are marked as within it. On 20 measured enthalpies of splitting dimers (halides of Li, Na, K, Al, Ga, In, Sn and Fe, and Al2Me6), ωB97M-V is off by a mean of 5 kJ/mol (3.1%), and passes the marks that were set beforehand."], "members": [{"member": "BCl2(NH2)", "note": "The dimer is bridged by 2 NH2.", "ωB97M-V": 66.5, "PBE0-D3(BJ)": 74.9, "r²SCAN-D4": 59.0, "ωB97M(2)": 68.4, "CCSD(T)": 69.6}, {"member": "AlCl2(NH2)", "note": "The dimer is bridged by 2 NH2.", "ωB97M-V": 275.5, "PBE0-D3(BJ)": 285.3, "r²SCAN-D4": 280.3, "ωB97M(2)": 276.6, "CCSD(T)": 276.6}, {"member": "GaCl2(NH2)", "note": "The dimer is bridged by 2 NH2.", "ωB97M-V": 225.3, "PBE0-D3(BJ)": 229.5, "r²SCAN-D4": 230.2, "ωB97M(2)": 230.7, "CCSD(T)": 233.2}, {"member": "InCl2(NH2)", "note": "The dimer is bridged by 2 NH2.", "ωB97M-V": 240.3, "PBE0-D3(BJ)": 237.0, "r²SCAN-D4": 239.2, "ωB97M(2)": 245.2, "CCSD(T)": 243.2}], "agreement": {"margin": 4.0, "all methods": {"on_each_member's_sign": {"agree": 4, "disagree": 0}, "on_each_pair's_order": {"agree": 6, "disagree": 0}}, "PBE0-D3(BJ) against ωB97M-V": {"on_each_member's_sign": {"agree": 4, "disagree": 0}, "on_each_pair's_order": {"agree": 6, "disagree": 0}, "mean_difference": 4.77, "mean_absolute_difference_as_percent_of_the_mean_size": 3.2, "mean_absolute_difference_in_changes_between_members_as_percent_of_their_mean_size": 6.8}, "r²SCAN-D4 against ωB97M-V": {"on_each_member's_sign": {"agree": 4, "disagree": 0}, "on_each_pair's_order": {"agree": 6, "disagree": 0}, "mean_difference": 0.275, "mean_absolute_difference_as_percent_of_the_mean_size": 2.3, "mean_absolute_difference_in_changes_between_members_as_percent_of_their_mean_size": 6.7}, "ωB97M(2) against ωB97M-V": {"on_each_member's_sign": {"agree": 4, "disagree": 0}, "on_each_pair's_order": {"agree": 6, "disagree": 0}, "mean_difference": 3.32, "mean_absolute_difference_as_percent_of_the_mean_size": 1.6, "mean_absolute_difference_in_changes_between_members_as_percent_of_their_mean_size": 2.5}, "CCSD(T) against ωB97M-V": {"on_each_member's_sign": {"agree": 4, "disagree": 0}, "on_each_pair's_order": {"agree": 6, "disagree": 0}, "mean_difference": 3.75, "mean_absolute_difference_as_percent_of_the_mean_size": 1.9, "mean_absolute_difference_in_changes_between_members_as_percent_of_their_mean_size": 3.2}}}]}